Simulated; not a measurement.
{"formula": "InNbO4", "space_group": "P2/c", "property": "a first look at the mean thermal expansion and, from orthorhombic up, each axis's", "method": {"name": "quasi-harmonic phonons in a learned potential, starting from the crystal as relaxed in r²SCAN", "program": "the learned potential PET-MAD", "settings": {"potential": "PET-MAD"}, "run_in": "PET-MAD", "by_quantity": ["bulk modulus: PET-MAD, Reuss's bound at 300 K, on a structure that the potential relaxed and DFT didn't", "Grüneisen parameter: PET-MAD, quasi-harmonic to first order, on a structure that the potential relaxed and DFT didn't, at 300 K", "heat capacity: PET-MAD, quasi-harmonic to first order, at constant pressure, on a structure that the potential relaxed and DFT didn't, at 300 K", "linear thermal expansion: PET-MAD, quasi-harmonic to first order, on a structure that the potential relaxed and DFT didn't, at 300 K; a mean over directions", "mean linear thermal expansion: PET-MAD, quasi-harmonic to first order, on a structure that the potential relaxed and DFT didn't; a mean over directions"], "in_general": "The potential, not DFT, relaxes the crystal, whose phonons are calculated with it pulled and pushed. Grüneisen's relation gives the expansion, at the volume of 0 K. A potential's phonons can change erratically with strain. Which axis expands most is often wrong. The potential gives the forces and stresses. Our own scripts relax the crystal and take its compliance and force constants by finite differences, phonopy interpolates those, and the scripts sum over the modes.", "caveats": ["This first-order formula was chosen here over the full quasi-harmonic one because it matched measured expansions better, and this crystal may have been among those compared."]}, "structure": {"cell": {"a": 4.858, "b": 5.798, "c": 5.153, "beta": 91.02}, "sites": [["In", "2e", 0, 0.1811, 0.25], ["Nb", "2f", 0.5, 0.6782, 0.25], ["O", "4g", 0.2403, 0.1188, 0.5985], ["O", "4g", 0.2851, 0.3974, 0.0615]], "relaxed_in": "r²SCAN", "starting_structure": "a measured one from the Crystallography Open Database"}, "values": {"mean_linear_thermal_expansion_at_300_K_by_a_learned_potential_in_10⁻⁶/K": 4.8, "mean_linear_thermal_expansion_from_300_to_1000_K_by_a_learned_potential_in_10⁻⁶/K": 6.0, "mean_Grüneisen_parameter_at_300_K_by_a_learned_potential": 0.92, "thermal_pressure_coefficient_at_300_K_by_a_learned_potential_in_MPa/K": 2.42, "Reuss_bulk_modulus_at_300_K_by_a_learned_potential_in_GPa": "168.5 (and 173.1 at 0 K without vibrations)", "heat_capacity_at_constant_pressure_at_300_K_by_a_learned_potential_in_J/(K·mol_of_atoms)": 19.3, "thermal_expansion_along_a_at_300_K_by_a_learned_potential_in_10⁻⁶/K": null, "thermal_expansion_along_b_at_300_K_by_a_learned_potential_in_10⁻⁶/K": null, "thermal_expansion_along_c_at_300_K_by_a_learned_potential_in_10⁻⁶/K": null}, "notes_on_the_results": {"notes": ["Thermal expansion, quasi-harmonic to first order, in the learned potential PET-MAD, which learned r²SCAN. The potential itself relaxed the crystal, to 12.05 Å³ per atom, and every value here is for that structure, which DFT didn't relax. The phonons are on a dense mesh, with the crystal pulled and pushed a little. This tool gives the axes only where the symmetry is clearly orthorhombic or higher. It leaves out electrons, spins, defects, melting and other changes of phase, and any anharmonicity beyond the modes' shift with strain.", "At 300 K the mean linear coefficient is 4.8 × 10⁻⁶/K. The mean coefficient is 1.4 at 100 K, 3.4 at 200 K, 5.5 at 400 K, 5.9 at 500 K, 6.3 at 700 K, 6.5 at 1000 K and 6.6 at 1300 K, and averages 6.0 from 300 to 1000 K. The modes and the stiffness are kept as at 0 K, so a real crystal's coefficient usually rises further when hot.", "At 300 K the coefficient is the mean Grüneisen parameter, 0.92, times the heat capacity, 2.64 J/(K cm³), over three times the bulk modulus, 169.7 GPa by Reuss's bound, all at the volume that zero-point motion gives at 0 K. The first two multiply to the thermal pressure coefficient, by which the pressure rises at fixed volume: 2.42 MPa/K.", "The lowest third of the modes, at 151 cm⁻¹ on average and with 42% of their kinetic energy on In, have a Grüneisen parameter of 0.55, and add 1.2 × 10⁻⁶/K to the mean coefficient. For the middle third (322 cm⁻¹, 77% on O) those are 0.93 and 1.7, and for the highest (586 cm⁻¹, 93% on O) 1.55 and 1.9.", "Zero-point motion changes the static crystal's volume by +0.62%, and warming to 300 K by a further +0.21%. That takes the bulk modulus from the static crystal's 173.1 GPa to 168.5. The heat capacity at 300 K is 19.3 J/(K·mol of atoms) at constant volume, and 19.3 at constant pressure."]}, "run_times": {"this_calculation": ["The learned potential PET-MAD, relaxation (12 atoms): 15 s on 4 vCPUs (AMD EPYC).", "The learned potential PET-MAD, relaxation, and quasi-harmonic phonons in supercells (12-atom unit cell): 2.1 min on 4 vCPUs (AMD EPYC).", "Together these used 9.4 vCPU-minutes."]}}